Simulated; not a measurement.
{"reaction": "Al(NMe2)3 → Al(NMe2)2 + NMe2", "what": "Loss of NMe2 from tris(dimethylamido)aluminium as a radical, in the gas", "ligands": {"NMe2": "dimethylamido"}, "about": "Each species is calculated as one uncharged molecule in vacuum, in its lowest form found, whatever its form in a real solid, liquid or vapour. Molecules are chosen to fill series, and some have never been made.", "series": ["Loss of NMe2 from M(NMe2)3 as a radical, in the gas", "Loss of X from Al(NMe2)2X as a radical, in the gas", "Loss of X from AlX3 as a radical, in the gas", "Loss of NMe2 from Al(NMe2)2Z as a radical, in the gas", "Loss of NMe2 from Al(NMe2)Z2 as a radical, in the gas", "Loss of NMe2 from Al(NMe2)ₙMe₃₋ₙ as a radical, in the gas", "Loss of NMe2 from Al(NMe2)ₙ(OH)₃₋ₙ as a radical, in the gas", "Loss of NMe2 from Al(NMe2)ₙ(NH2)₃₋ₙ as a radical, in the gas", "Loss of NMe2 from Al(NMe2)ₙ(OiPr)₃₋ₙ as a radical, in the gas", "Loss of NMe2 from Al(NMe2)ₙCl₃₋ₙ as a radical, in the gas", "Loss of NMe2 from Al(NMe2)ₙH₃₋ₙ as a radical, in the gas", "Loss of NMe2 from Al(NMe2)ₙ as a radical, in the gas"], "method": {"program": "The DFT code, in Gaussian basis sets, with all electrons and scalar relativity (X2C).", "structures": "Shapes, conformers and spins were searched with the learned potential OrbMol-v2. The lowest few of each spin were then relaxed in PBE0-D3(BJ), which also gave the harmonic vibrations. That used x2c-TZVPPall on C and H, and the energies' basis on other atoms.", "energies": "Single points on those structures, each with a search for lower electronic states, in x2c-TZVPPall (quadruple zeta from K on) with added diffuse functions, and with no counterpoise correction. Open shells are unrestricted, and so is a singlet where that lowers it. Each species has the spin that is lowest in ωB97M-V, which is the main method. ωB97M(2) is a double hybrid.", "CCSD(T)": "On restricted Hartree–Fock orbitals, in x2c-TZVPPall, plus MP2's change on going to x2c-QZVPPall with added diffuse functions. Hf to Hg instead have cc-pwCVTZ-PP and cc-pwCVQZ-PP, with core potentials. The valence is correlated, with any shells just under it, and the rest is frozen. It isn't extrapolated to a complete basis.", "thermal_terms": "An ideal gas at 1 bar, of rigid rotors with PBE0-D3(BJ)'s unscaled harmonic vibrations. The entropy of modes under about 100 cm⁻¹ is damped by Grimme's formula. Only one conformer counts, so entropies and free energies of floppy molecules are rough. All the methods share these terms, and the spin–orbit shift.", "charges_and_bond_orders": "Intrinsic charges and spin populations come from the DFT code's own form of intrinsic atomic orbitals, and bond orders are Wiberg–Mayer indices in similar orbitals.", "spin_orbit_coupling": "Only degenerate radicals' first-order lowering is counted, from their PBE0 orbitals, or for a free atom from the DFT code's built-in PBE atom."}, "check_against_measurements": "This reaction counts as unchecked, as the check had too few cases like it. On 36 measured main-group bond enthalpies (nearly all to H, halogens or alkyls, and none of them to Ga or In), ωB97M-V is off by a mean of 10 kJ/mol (3.1%), and passes the marks that were set beforehand.", "check_of_the_search": "Of 139 random reactions that were searched again, with 2.5 times the effort and other random starts, 0 of 263 species and 2 of 32 saddles came out over 4 kJ/mol lower. The largest fall in a barrier was 41 kJ/mol (13%). The reaction enthalpies moved by a mean of 0.1 kJ/mol (0.04%). That leaves out 1 whose repeat hadn't ended.", "products_less_reactants": {"enthalpy_at_298_K_kJ_per_mol": {"ωB97M-V": 397.7, "PBE0-D3(BJ)": 364.9, "r²SCAN-D4": 353.9, "ωB97M(2)": 390.4, "CCSD(T)": 390.0}, "agreement": "The 5 values agree on its sign. They span 44 kJ/mol, or 11% of ωB97M-V's.", "its_parts_kJ_per_mol": {"ωB97M-V electronic energy": 410.5, "spin–orbit shift": 0.0, "PBE0-D3(BJ) zero-point energy": -15.3, "heating to 298 K": 2.5}, "PBE0-D3(BJ)_entropy_at_298_K_J_per_mol_K": 206, "ωB97M-V_Gibbs_energy_at_1_bar_kJ_per_mol": {"298 K": 336, "500 K": 294, "700 K": 253}, "D3(BJ)_dispersion's_part_of_PBE0's_value_kJ_per_mol": 15.2}, "the_broken_bond_in_PBE0-D3(BJ)": {"ligand": "NMe2", "distances_Å": {"Al–N": 1.777}, "bond_order": 0.85, "relaxed_force_constant_N_per_m": 375, "ligand's_intrinsic_charge_e": -0.4, "ligand's_Bader_charge_e": -0.81, "electronic_energy_to_part_the_unrelaxed_fragments_kJ_per_mol": 379, "their_relaxation_afterwards_kJ_per_mol": {"the rest": -2, "the ligand": -1}}, "ceilings_on_the_rate": {"method": "A rough ceiling, as no path was searched: the equilibrium constant, times the rate at which the two products would rejoin if every collision of hard spheres 5 Å across did so, and at most kT/h. A barrier to rejoining, a change of spin or the need to line up makes the real rate lower, perhaps by powers of ten. It's the forward rate alone, in the high-pressure limit, so a small molecule at a reactor's pressure can be far slower, and a surface far faster. The rates aren't checked against measurements, and an error of 10 kJ/mol changes one 8-fold at 300 °C. The methods share their entropies, whose error can be tenfold too, and isn't in the spread.", "200 °C": {"log10_of_the_rate_per_s": {"ωB97M-V": -23.3, "PBE0-D3(BJ)": -19.6, "r²SCAN-D4": -18.4, "ωB97M(2)": -22.5, "CCSD(T)": -22.4}, "spread_across_methods_in_powers_of_ten": 4.8, "in_ωB97M-V": {"set_by": "the products' parting", "ΔH_kJ_per_mol": 396, "log10_of_the_prefactor_of_exp(−ΔH/RT)_per_s": 20.5}}, "300 °C": {"log10_of_the_rate_per_s": {"ωB97M-V": -15.7, "PBE0-D3(BJ)": -12.7, "r²SCAN-D4": -11.7, "ωB97M(2)": -15.0, "CCSD(T)": -14.9}, "spread_across_methods_in_powers_of_ten": 4.0, "in_ωB97M-V": {"set_by": "the products' parting", "ΔH_kJ_per_mol": 396, "log10_of_the_prefactor_of_exp(−ΔH/RT)_per_s": 20.4}}, "400 °C": {"log10_of_the_rate_per_s": {"ωB97M-V": -10.3, "PBE0-D3(BJ)": -7.8, "r²SCAN-D4": -6.9, "ωB97M(2)": -9.7, "CCSD(T)": -9.7}, "spread_across_methods_in_powers_of_ten": 3.4, "in_ωB97M-V": {"set_by": "the products' parting", "ΔH_kJ_per_mol": 395, "log10_of_the_prefactor_of_exp(−ΔH/RT)_per_s": 20.3}}}, "species": [{"species": "Al(NMe2)3", "name": "tris(dimethylamido)aluminium", "formula": "C6H18AlN3", "spin": "singlet", "starts_relaxed": {"by the learned potential": 32, "by DFT, until clearly higher": 1}, "in_PBE0-D3(BJ)": {"bonds_to_the_centre": [{"ligand": "NMe2", "count": 3, "distances_Å": {"Al–N": 1.777}, "bond_order": 0.85, "relaxed_force_constant_N_per_m": 375, "ligand's_intrinsic_charge_e": -0.4}], "angles_degrees": {"N–Al–N": [120]}, "centre's_charge_e": {"intrinsic": 1.19, "Bader": 2.43}, "dipole_moment_D": 0.0, "highest_filled_level_eV": -5.92, "orbital_gap_eV": 5.6, "zero_point_energy_kJ_per_mol": 648.9, "entropy_at_298_K_J_per_mol_K": 486, "strongest_harmonic_infrared_bands_[cm⁻¹,km/mol]": [[1029, 400], [1231, 190], [1321, 187], [2967, 694], [2996, 330]], "atoms_Å": "Al 0.000 0.000 0.000; C 1.503 2.391 -0.331; N 0.896 1.431 0.555; C 1.099 1.763 1.941; H 1.321 2.129 -1.375; H 1.102 3.402 -0.168; H 2.592 2.452 -0.187; H 2.169 1.818 2.192; H 0.647 1.013 2.593; H 0.659 2.738 2.199; C -1.662 -2.085 0.988; N -1.279 -0.697 1.018; C -2.052 0.061 1.967; H -1.052 -2.644 0.276; H -2.716 -2.215 0.698; H -1.541 -2.561 1.972; H -1.926 -0.313 2.994; H -1.758 1.113 1.960; H -3.127 0.018 1.740; C -0.565 -1.472 -2.366; N 0.383 -0.734 -1.573; C 1.678 -0.660 -2.200; H -0.244 -2.512 -2.528; H -0.702 -1.020 -3.359; H -1.543 -1.499 -1.881; H 2.385 -0.112 -1.574; H 2.099 -1.660 -2.377; H 1.634 -0.153 -3.176"}}, {"species": "Al(NMe2)2", "name": "bis(dimethylamido)aluminium", "formula": "C4H12AlN2", "spin": "doublet", "⟨S²⟩_in_ωB97M-V": 0.751, "starts_relaxed": {"by the learned potential": 32, "by DFT, until clearly higher": 1}, "in_PBE0-D3(BJ)": {"bonds_to_the_centre": [{"ligand": "NMe2", "count": 2, "distances_Å": {"Al–N": 1.789}, "bond_order": 0.92, "relaxed_force_constant_N_per_m": 346, "ligand's_intrinsic_charge_e": -0.38}], "angles_degrees": {"N–Al–N": [119]}, "centre's_charge_e": {"intrinsic": 0.76, "Bader": 1.62}, "centre's_intrinsic_spin_population": 0.88, "dipole_moment_D": 0.51, "highest_filled_level_eV": -5.34, "orbital_gap_eV": 3.35, "zero_point_energy_kJ_per_mol": 430.8, "entropy_at_298_K_J_per_mol_K": 413, "strongest_harmonic_infrared_bands_[cm⁻¹,km/mol]": [[1014, 258], [1224, 94], [1308, 84], [2974, 440], [3006, 191]], "atoms_Å": "Al 0.000 0.000 0.000; C 2.377 0.452 -1.540; N 0.941 0.337 -1.484; C 0.338 0.416 -2.792; H 2.821 0.311 -0.553; H 2.694 1.436 -1.914; H 2.813 -0.304 -2.208; H 0.728 -0.359 -3.467; H 0.528 1.388 -3.268; H -0.745 0.286 -2.729; C 1.670 1.468 1.812; N 0.688 0.434 1.593; C 0.233 -0.155 2.828; H 1.286 2.247 2.487; H 1.945 1.953 0.874; H 2.588 1.070 2.267; H 1.053 -0.650 3.368; H -0.194 0.598 3.506; H -0.538 -0.907 2.640"}}, {"species": "NMe2", "name": "dimethylaminyl radical", "formula": "C2H6N", "smiles": "C[N]C", "spin": "doublet", "⟨S²⟩_in_ωB97M-V": 0.754}], "run_times": ["search over shapes, conformers and spins, with the learned potential OrbMol-v2, 3 runs (9 to 28 atoms): 11 to 255 s each on 4 vCPUs (AMD EPYC).", "PBE0-D3(BJ) relaxations and vibrations, in the DFT code (28 atoms): 111 s on 16 vCPUs (AMD EPYC).", "single points in four functionals, with PBE0's charges and bond orders, in the DFT code (28 atoms): 92 s on 16 vCPUs (AMD EPYC).", "PBE0-D3(BJ) relaxations and vibrations, in the DFT code (19 atoms): 102 s on 8 vCPUs (AMD EPYC).", "single points in four functionals, with PBE0's charges and bond orders, in the DFT code (19 atoms): 70 s on 8 vCPUs (AMD EPYC).", "PBE0-D3(BJ) relaxations and vibrations, in the DFT code (9 atoms): 16 s on 4 vCPUs (AMD EPYC).", "single points in four functionals, with PBE0's charges and bond orders, in the DFT code (9 atoms): 31 s on 4 vCPUs (AMD EPYC).", "CCSD(T) in a triple-zeta basis, and MP2 in a quadruple-zeta one, in the DFT code (28 atoms): 30 s on one H200.", "CCSD(T) in a triple-zeta basis, and MP2 in a quadruple-zeta one, in the DFT code (19 atoms): 989 s on 16 vCPUs (AMD EPYC).", "CCSD(T) in a triple-zeta basis, and MP2 in a quadruple-zeta one, in the DFT code (9 atoms): 28 s on 8 vCPUs (AMD EPYC).", "PBE0-D3(BJ) single points of the two unrelaxed fragments, in the DFT code (19 atoms): 6 s on 8 vCPUs (AMD EPYC)."]}